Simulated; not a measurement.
{"defect": "interstitial H", "place": "7.1 Å into the GaAs from interface 1, the (001) interface of GaAs under In₀.₅Ga₀.₅P", "stack": "In₀.₅Ga₀.₅P on GaAs(001)", "series": ["interstitial H in a stack of In₀.₅Ga₀.₅P on GaAs(001), by its depth at interface 1, the (001) interface of GaAs under In₀.₅Ga₀.₅P"], "model": "The clean cell has 192 atoms and is 11.3 × 11.3 Å in the plane. It repeats 18 Å of GaAs and 16 Å of In₀.₅Ga₀.₅P, with no vacuum. The cell is a coherent (001) superlattice of 18 Å of GaAs and 16 Å of In₀.₅Ga₀.₅P, with GaAs's r²SCAN lattice constant in the plane (a = 5.668 Å). The In₀.₅Ga₀.₅P is compressed by 0.2%. An alloy is ordered, so that each site's four neighbours have their sublattice's mean composition, and its band edges differ somewhat from a random one's. Both interfaces have Ga–P bonds. It was built from the ideal lattices, and r²SCAN relaxed its atoms and its period.", "method": "Plane-wave PAW DFT in our DFT code, with waves that fade out about a cutoff of 510 eV and end at 561, the one k-point (¼, ¼, ¼) and 0.01 eV of Gaussian smearing. The meta-GGA r²SCAN and the screened hybrid HSE06 each relaxed all the atoms, at a fixed lattice. The learned potential PET-MAD, which knows no charge, relaxed 74 starts near this site and proposed 28 forms. Rough neutral single points, and then the relaxed states' orbitals, suggested which charges could be stable with the Fermi level between about -0.2 and 1.5 eV on HSE06's scale below. No charge past ±4 was tried, nor past ±2 in a cell that differs from the clean one only by an O atom or an added H. r²SCAN relaxed the likeliest forms, and some that were built by rule, with the charge +1, 0 or −1. In each charge that it held, it also relaxed any new form among the lowest two that another learned potential found from those forms and 32 or more distortions. That search had two rounds, whose starts and forms are counted together, repeats included. The second had more and other distortions, and handed up to twice as many forms to r²SCAN. HSE06 relaxed the lowest of them and further starts, with the charge +1, 0 or −1. Each charge's lowest state was then solved again, in every functional, with a free spin and a search for lower electronic states. A charge counts only if it stays at the defect. Its periodic images are removed by this study's own solution of Komsa and Pasquarello's model, with a Gaussian charge and a fitted dipole between layers of calculated permittivity, lined up at the far atoms. As a check, HSE06 relaxed each state again in a cell of twice the area, without that search. A layer's band edges are calculated apart, in the same functional on a k-mesh, and lined up by the potential at its inner atoms. They are the bulk material's, and lack a thin layer's confinement, though a monolayer's are those of the lone sheet. A crystal's have r²SCAN's shift from spin–orbit coupling, which nothing else has, and a glass's lie in the tails of its bands. No energy has vibrations or temperature.", "known_errors": "Against 10 measured levels of dangling bonds at Si and SiC under SiO₂, HSE06 was 0.58 eV off on average (28% of the gap). That failed our check, as it did no better between like cases than predicting no change. On Si its +1/0 levels were on average 0.31 eV too low (28%), and its 0/−1 levels 0.13 eV too high (12%). On SiC those of a C adatom over a second-layer C, which may not be the measured centre, were 2.01 eV too high (62%). Against 46 measured levels of main-group defects in bulk crystals, placed in the middle of such stacks' channels, HSE06 gave a value for 43, and was 0.13 eV off on average (7% of the gap). That missed our marks, but beat predicting no change between like cases. Against 24 measured levels of transition metals placed likewise, HSE06 was 0.18 eV off on average (13% of the gap). That passed our check. Against 7 measured valence offsets of heterojunctions, HSE06 was 0.12 eV off on average (23% of their size). That missed our marks, but beat predicting no change between like cases. HSE06's isotropic hyperfine couplings were a median of 22% from 9 measured ones. That missed our marks, but beat predicting no change between like cases. A 4×4 k-mesh moved r²SCAN's formation energies of seven defects by up to 0.03 eV (about 1%) in a stack on Si that is 12 Å wide, and a Si vacancy's by 0.18 eV (about 5%) in one of 11 Å. The search for forms had one round unless the method says two, and it can miss a lower one, above all in a glass. After one round, a harder search put some charge over 0.1 eV lower in r²SCAN in 18 of 70 random defects, by 0.55 eV on average (19% of those formation energies) and up to 1.3. After two, a third round did so in 8 of 50 others, by 0.47 eV on average (23% of those formation energies) and up to 1.0. A state with fewer than two unpaired electrons had our DFT code's light search for lower electronic states, and its standard one lowered none of 180 such states. In 139 defects, VASP's r²SCAN levels on the same structures differed by 0.02 eV on average (0.8% of the first layer's HSE06 gap).", "conventions": "Edges, levels and orbitals count from each functional's own valence edge of GaAs, where that layer comes nearest to the defect. A formation energy has the Fermi level there, and exchanges atoms with H₂ molecules. Atoms keep their numbers in the clean stack. The near atoms' places count from the defect's centre, with z across the layers. Each is at its periodic image nearest that, so a bond may cross the cell's edge. An IAO charge is an atom's charge in our DFT code's intrinsic atomic orbitals. A distortion includes any shift of whole layers against each other, which so small a cell can exaggerate.", "band_edges_eV": {"HSE06": {"GaAs": {"valence": 0.0, "conduction": 1.25}, "In₀.₅Ga₀.₅P": {"valence": -0.35, "conduction": 1.4}}, "HISS": {"GaAs": {"valence": 0.0, "conduction": 1.62}, "In₀.₅Ga₀.₅P": {"valence": -0.38, "conduction": 1.76}}, "TASK": {"GaAs": {"valence": 0.0, "conduction": 1.56}, "In₀.₅Ga₀.₅P": {"valence": -0.33, "conduction": 1.79}}, "r²SCAN": {"GaAs": {"valence": 0.0, "conduction": 0.85}, "In₀.₅Ga₀.₅P": {"valence": -0.31, "conduction": 1.05}}, "G₀W₀ from HSE06, in the bulk crystal, on HSE06's scale, with no like correction to the defect's levels": {"known_error": "G₀W₀'s edges aren't shown to be better than the hybrids'. It has no vertex terms or vibrations, its gap of Si is 1.41 eV, or 26% over the 1.12 measured at room temperature, and a start from r²SCAN made seven crystals' gaps 6 to 15% narrower.", "GaAs": {"valence": -0.58, "conduction": 0.91}, "In₀.₅Ga₀.₅P": {"valence": -0.95, "conduction": 1.04}}}, "lowest held charges as the Fermi level rises through the gap of GaAs": {"HSE06": ["+1", "−1"], "HISS": ["+1", "−1"], "TASK": ["+1", "−1"], "r²SCAN": ["+1", "−1"]}, "charge_transition_levels": [{"charges": "+1/0", "eV": {"HSE06": 1.23, "HISS": 1.43, "TASK": 1.21, "r²SCAN": 0.95}, "against GaAs": {"in the gap": ["HSE06", "HISS", "TASK"], "over the conduction edge": ["r²SCAN"]}, "in_HSE06": {"both_charges_can_be_the_lowest": false, "mass_weighted_distortion_angstrom_root_u": 2.9, "from the edges of GaAs, eV": {"over_valence": 1.23, "under_conduction": 0.01}, "from the edges of In₀.₅Ga₀.₅P, eV": {"over_valence": 1.59, "under_conduction": 0.17}, "at the fixed atoms of charge +1": {"vertical_level_eV": 1.48, "relaxation_energy_eV": 0.24}, "at the fixed atoms of charge 0": {"vertical_level_eV": 0.87, "relaxation_energy_eV": 0.36}, "eV in a cell of twice the area": 1.28}}, {"charges": "+1/−1", "eV": {"HSE06": 0.81, "HISS": 1.03, "TASK": 0.77, "r²SCAN": 0.59}, "against GaAs": {"in the gap": ["HSE06", "HISS", "TASK", "r²SCAN"]}, "in_HSE06": {"both_charges_can_be_the_lowest": true, "mass_weighted_distortion_angstrom_root_u": 9.8, "note": "The two charges differ in their bonds, so the distortion and any relaxation energy include that rebonding, which may have a barrier.", "from the edges of GaAs, eV": {"over_valence": 0.81, "under_conduction": 0.44}, "from the edges of In₀.₅Ga₀.₅P, eV": {"over_valence": 1.16, "under_conduction": 0.6}, "eV in a cell of twice the area": 0.81}}, {"charges": "0/−1", "eV": {"HSE06": 0.38, "HISS": 0.63, "TASK": 0.34, "r²SCAN": 0.23}, "against GaAs": {"in the gap": ["HSE06", "HISS", "TASK", "r²SCAN"]}, "in_HSE06": {"both_charges_can_be_the_lowest": false, "mass_weighted_distortion_angstrom_root_u": 9.9, "note": "The two charges differ in their bonds, so the distortion and any relaxation energy include that rebonding, which may have a barrier.", "from the edges of GaAs, eV": {"over_valence": 0.38, "under_conduction": 0.87}, "from the edges of In₀.₅Ga₀.₅P, eV": {"over_valence": 0.73, "under_conduction": 1.03}, "eV in a cell of twice the area": 0.33}}], "U = E(q+1) + E(q−1) − 2E(q), in eV, by q": {"0": {"HSE06": -0.86, "HISS": -0.8, "TASK": -0.87, "r²SCAN": -0.72}}, "charge_states": [{"charge": "+1", "formation_energy_eV": {"HSE06": 0.81, "HISS": 0.65, "r²SCAN": 0.99}, "in_HSE06": {"net_spin_moment_mu_B": 0, "atoms": [{"atom": "H193", "bonds_angstrom": {"As57": 1.528, "Ga69": 1.885}, "bond_angles_degrees": [178.4], "iao_charge": -0.05}, {"atom": "As57", "bonds_angstrom": {"H193": 1.528, "Ga49": 2.469, "Ga66": 2.47, "Ga54": 2.471}, "bond_angles_degrees": [101.6, 101.8, 101.8, 115.9, 115.9, 116.1], "iao_charge": 0.11, "iao_charge_in_the_clean_stack": -0.08}, {"atom": "Ga69", "bonds_angstrom": {"H193": 1.885, "As77": 2.405, "As73": 2.405, "As61": 2.407}, "bond_angles_degrees": [95.7, 97.8, 98.1, 118.1, 118.3, 119.0], "iao_charge": 0.2, "iao_charge_in_the_clean_stack": 0.08}], "new_bonds_angstrom": {"As57–H193": 1.53, "Ga69–H193": 1.89}, "broken_bonds_angstrom": {"As57–Ga69": 3.41}, "largest_move_of_a_host_atom_angstrom": {"within 5 Å": 0.57, "beyond": 0.08}, "included_correction_for_periodic_images_eV": 0.04, "near_atoms_angstrom": {"H193": [0.0, 0.01, 0.01], "As57": [-0.89, 0.9, -0.87], "Ga69": [1.07, -1.06, 1.13], "Ga49": [-2.17, -0.78, -2.14], "Ga54": [0.79, 2.19, -2.14], "Ga66": [-2.16, 2.17, 0.83], "As61": [2.22, -2.2, -0.66], "As73": [-0.69, -2.22, 2.27], "As77": [2.23, 0.72, 2.27], "As41": [-0.67, -2.15, -3.49], "As63": [-3.5, -2.15, -0.63], "As45": [2.17, 0.68, -3.49], "As62": [2.17, 3.52, -0.63], "Ga53": [0.73, -3.58, -2.06], "As74": [-0.65, 3.51, 2.22], "As79": [-3.5, 0.68, 2.22], "Ga51": [3.6, -0.71, -2.06]}}, "change of HSE06's formation energy in a cell of twice the area, eV": 0.02, "higher_forms_without_the_electronic_search": {"r²SCAN": [{"eV_higher": 0.04, "net_spin_moment_mu_B": 0, "new_bonds_angstrom": {"Ga54–H193": 1.84, "As57–H193": 1.54}, "broken_bonds_angstrom": {"Ga54–As57": 3.38}}, {"eV_higher": 0.48, "net_spin_moment_mu_B": 0, "new_bonds_angstrom": {"As57–H193": 1.51}, "broken_bonds_angstrom": {"As57–Ga66": 3.07}}]}}, {"charge": "0", "formation_energy_eV": {"HSE06": 2.05, "HISS": 2.07, "r²SCAN": 1.94}, "in_HSE06": {"net_spin_moment_mu_B": 1, "atoms": [{"atom": "H193", "bonds_angstrom": {"Ga69": 1.671, "As57": 1.707}, "bond_angles_degrees": [177.2], "iao_charge": -0.07}, {"atom": "As57", "bonds_angstrom": {"H193": 1.707, "Ga66": 2.416, "Ga49": 2.425, "Ga54": 2.426}, "bond_angles_degrees": [97.7, 98.4, 99.3, 117.8, 117.9, 117.9], "iao_charge": -0.02, "iao_charge_in_the_clean_stack": -0.08}, {"atom": "Ga69", "bonds_angstrom": {"H193": 1.671, "As61": 2.422, "As73": 2.429, "As77": 2.431}, "bond_angles_degrees": [101.3, 103.9, 104.0, 115.0, 115.1, 115.1], "iao_charge": 0.06, "iao_charge_in_the_clean_stack": 0.08}], "new_bonds_angstrom": {"As57–H193": 1.71, "Ga69–H193": 1.67}, "broken_bonds_angstrom": {"As57–Ga69": 3.38}, "largest_move_of_a_host_atom_angstrom": {"within 5 Å": 0.57, "beyond": 0.1}, "hirshfeld_spins": {"As57": 0.33, "Ga69": 0.19, "H193": 0.05}, "hyperfine_couplings_MHz": [{"atom": "Ga69", "isotope": "Ga-69", "isotropic": 1054.4, "principal_values": [989.5, 989.8, 1184.0]}, {"atom": "As57", "isotope": "As-75", "isotropic": 306.8, "principal_values": [179.6, 180.4, 560.3]}, {"atom": "As61", "isotope": "As-75", "isotropic": 71.1, "principal_values": [63.3, 66.3, 83.7]}, {"atom": "As73", "isotope": "As-75", "isotropic": 32.2, "principal_values": [23.4, 25.4, 47.9]}], "localised_orbitals": [{"eV": 0.93, "spin": "up", "filling": 1.0, "share_on_the_near_atoms": 0.71, "largest_shares": {"As57": 0.27, "H193": 0.15, "Ga69": 0.12}}], "included_correction_for_periodic_images_eV": 0.0, "near_atoms_angstrom": {"H193": [0.0, 0.0, 0.0], "Ga69": [0.95, -0.94, 1.0], "As57": [-0.99, 1.01, -0.96], "Ga49": [-2.18, -0.74, -2.14], "Ga54": [0.76, 2.2, -2.14], "Ga66": [-2.16, 2.18, 0.8], "As61": [2.23, -2.21, -0.62], "As73": [-0.65, -2.24, 2.29], "As77": [2.24, 0.68, 2.28], "As41": [-0.67, -2.14, -3.47], "As45": [2.16, 0.69, -3.47], "As63": [-3.49, -2.15, -0.63], "Ga53": [0.75, -3.57, -2.04], "As62": [2.17, 3.51, -0.63], "As74": [-0.65, 3.49, 2.21], "As79": [-3.49, 0.68, 2.21], "Ga51": [3.58, -0.73, -2.04]}}, "change of HSE06's formation energy in a cell of twice the area, eV": 0.07, "higher_forms_without_the_electronic_search": {"HSE06": [{"eV_higher": 0.08, "net_spin_moment_mu_B": 1, "new_bonds_angstrom": {"As57–H193": 1.62}}], "r²SCAN": [{"eV_higher": 0.09, "net_spin_moment_mu_B": 1, "new_bonds_angstrom": {"Ga54–H193": 1.66, "As57–H193": 1.73}, "broken_bonds_angstrom": {"Ga54–As57": 3.39}}, {"eV_higher": 0.2, "net_spin_moment_mu_B": 1, "new_bonds_angstrom": {"Ga68–H193": 1.83}}]}}, {"charge": "−1", "formation_energy_eV": {"HSE06": 2.42, "HISS": 2.7, "r²SCAN": 2.18}, "in_HSE06": {"net_spin_moment_mu_B": 0, "atoms": [{"atom": "H193", "bonds_angstrom": {"Ga68": 1.67}, "iao_charge": -0.19}, {"atom": "Ga68", "bonds_angstrom": {"H193": 1.67, "As62": 2.435, "As59": 2.437, "As77": 2.437}, "bond_angles_degrees": [86.9, 87.0, 88.0, 119.4, 119.8, 120.1], "iao_charge": 0.08, "iao_charge_in_the_clean_stack": 0.08}, {"atom": "As76", "bonds_angstrom": {"Ga84": 2.436, "Ga88": 2.444, "Ga72": 2.446}, "bond_angles_degrees": [103.0, 103.8, 103.9], "iao_charge": -0.15, "iao_charge_in_the_clean_stack": -0.08}], "new_bonds_angstrom": {"Ga68–H193": 1.67}, "broken_bonds_angstrom": {"Ga68–As76": 2.9}, "largest_move_of_a_host_atom_angstrom": {"within 5 Å": 0.69, "beyond": 0.12}, "included_correction_for_periodic_images_eV": 0.04, "near_atoms_angstrom": {"As57": [-0.67, 0.69, -0.62], "Ga69": [0.76, -0.72, 0.81], "H193": [2.23, 0.75, -0.59], "Ga49": [-2.08, -0.72, -2.03], "Ga54": [0.77, 2.11, -2.02], "Ga66": [-2.09, 2.1, 0.79], "As61": [2.18, -2.15, -0.61], "As73": [-0.67, -2.17, 2.21], "As77": [2.12, 0.65, 2.31], "Ga68": [3.19, 1.71, 0.39], "As41": [-0.66, -2.14, -3.46], "As63": [-3.48, -2.16, -0.62], "As45": [2.18, 0.69, -3.47], "Ga53": [0.76, -3.56, -2.03], "Ga51": [3.6, -0.71, -2.02], "As74": [-0.66, 3.51, 2.21], "As79": [-3.5, 0.71, 2.24], "As62": [2.13, 3.63, -0.66], "As59": [5.11, 0.64, -0.66], "As76": [4.86, 3.36, 2.08], "Ga88": [-4.98, 2.16, 3.59], "Ga72": [-4.98, 4.87, 0.86], "Ga84": [3.64, 4.87, 3.55]}}, "change of HSE06's formation energy in a cell of twice the area, eV": 0.03, "higher_forms_without_the_electronic_search": {"r²SCAN": [{"eV_higher": 0.79, "net_spin_moment_mu_B": 0, "new_bonds_angstrom": {"As57–H193": 1.7}}, {"eV_higher": 1.03, "net_spin_moment_mu_B": 0, "new_bonds_angstrom": {"Ga69–H193": 1.54}, "broken_bonds_angstrom": {"As57–Ga69": 3.77}}]}}], "agreement_of_the_functionals": {"formation_energies_of_one_sign": "3 of 3"}, "run_times": ["r²SCAN relaxation in our DFT code (192 atoms): 93 s on 16 vCPUs (AMD EPYC).", "search of the defect's forms with the learned potential PET-MAD, 2 runs (193 atoms): 151 to 190 s each on 16 vCPUs (Intel Xeon).", "r²SCAN single point with a search for lower states in our DFT code (192 atoms): 129 s on 32 vCPUs (AMD EPYC).", "r²SCAN rough single points on the proposed forms in our DFT code, 4 runs (193 atoms): 111 to 244 s each on 16 vCPUs (AMD EPYC 9755).", "r²SCAN relaxation in our DFT code, 31 runs (193 atoms): 12 to 31 s each on one H100.", "relaxations with a learned potential, and not DFT, 6 runs (193 atoms): 4 to 11 s each on one shared H100.", "r²SCAN single point with a search for lower states in our DFT code, 3 runs (193 atoms): 14 to 19 s each on one H100.", "HSE06 relaxation in our DFT code (192 atoms): 200 s on 32 vCPUs (AMD EPYC).", "HSE06 single point with a search for lower states in our DFT code (192 atoms): 57 s on one H200.", "HSE06 relaxation in our DFT code, 8 runs (193 to 385 atoms): 19 to 104 s each on one H100.", "HSE06 single point with a search for lower states in our DFT code, 5 runs (193 atoms): 51 to 71 s each on one H100.", "HISS single point with a search for lower states in our DFT code, 3 runs (193 atoms): 67 to 85 s each on one H100.", "HISS single point with a search for lower states in our DFT code (192 atoms): 77 s on one H200.", "TASK single point with a search for lower states in our DFT code, 3 runs (193 atoms): 14 to 20 s each on one H100.", "TASK single point with a search for lower states in our DFT code (192 atoms): 100 s on 32 vCPUs (AMD EPYC)."]}